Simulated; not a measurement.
{"formula": "Li2YCl5", "space_group": "Cmcm", "property": "Bader charges", "method": {"name": "r²SCAN+rVV10, with Bader's analysis of the density", "program": "our DFT code", "known_error": "In our tests on over 100 crystals, our DFT code's and VASP's mean charges of an element differed by 0.01 e in the median, and by about 0.3 e at most, in perchlorates, where our DFT code's match a calculation with all the electrons."}, "notes": ["Sites are numbered by element in the order of the structure's list, and are given only where an element's atoms differ by 0.05 e or more.", "A Bader charge is not an oxidation state: in a salt it's usually smaller, and in an alloy it also counts how the atoms share the space.", "Our own script averages the atoms' charges, and gives any maximum of the density on a bond between two like atoms of a non-metal or metalloid to those atoms.", "The remaining notes are on the crystal's structure and ground state.", "The gap of a halide in r²SCAN+rVV10 is typically 25 to 35% too narrow, by our tests."], "values": {"mean_charges_e": {"Li": 0.92, "Y": 2.19, "Cl": -0.8}, "charges_of_unlike_sites_e": {"Cl1": -0.78, "Cl2": -0.79, "Cl3": -0.83}, "mean_basin_volumes_Å3": {"Li": 3.8, "Y": 14.2, "Cl": 33.6}}, "structure": {"cell": {"a": 5.11, "b": 12.032, "c": 12.905}, "sites": [["Li", "8f", 0, 0.1442, 0.0382], ["Y", "4c", 0, 0.7952, 0.25], ["Cl", "4c", 0, 0.2413, 0.25], ["Cl", "8f", 0, 0.0417, 0.6208], ["Cl", "8f", 0, 0.3234, 0.5734]], "relaxed_in": "r²SCAN+rVV10", "starting_structure": "a calculated one from the Alexandria database"}, "ground_state": {"method": "r²SCAN+rVV10", "program": "our DFT code", "energy_above_hull_meV_per_atom": 70, "magnetic_order": "none"}, "notes_on_the_results": {"notes": ["The basins leave out 4% of the cell, where the density is under 0.001 electrons per bohr³."]}, "run_times": {"this_property": ["Our DFT code, r²SCAN+rVV10 single point with Bader charges (16 atoms, 108 k-points): 12 s on 16 vCPUs (Intel Xeon)."]}}